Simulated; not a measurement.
{"formula": "K3NbO(PO4)2", "space_group": "P2_1/c", "property": "orbital make-up of the electronic states", "method": {"name": "r²SCAN, with Löwdin's projections of the states", "program": "our DFT code", "known_error": "In our tests on 61 crystals, our DFT code and VASP agreed within 0.05 eV on a centre and 1 point on a share nine times in ten, but another choice of orbitals often changes a share by 10 to 60% of itself, and typically moves a centre by 0.1 eV, or by 0.3 for an early metal's d and 0.7 for a metal's p."}, "notes": ["Our DFT code projects the states on free atoms' orbitals, made orthogonal by Löwdin's method, and our own script averages over energy, so counts and shares are approximate.", "A shell's centre is the mean energy of the middle 80% of its filled states, over all its element's atoms, and its marks are the means around their 10% and 90% points. Its count includes its share of the bonds, so a formally empty shell has one too.", "What a shell has below the lowest energy that is counted, as in the 2s bands of N, O and F, is left out, so its count can be short.", "Energies are from the valence-band top, and states are counted down to −12 eV, or −17 for K 3p. A shell may have gaps between its marks, so its centre is a mean and needn't be a level. Weight in a distant band can pull a mark far out, and the centre too.", "The shares of the highest filled and the lowest empty state are means over any states that are degenerate with them. Those within 0.3 eV can differ, since a flatter band nearby can outweigh that state.", "The rest of the states lies in shells that aren't named, such as most elements' outer s, or in no orbital, as between the atoms. Most metals' empty p shells aren't projected on, so their neighbours' counts and shares take in part of that weight.", "The remaining notes are on the crystal's structure and ground state.", "In a wide-gap oxide of Ti, V, Nb, Ta, Mo or W, the gap in r²SCAN is typically 0 to 15% below the measured edge of absorption, by our tests."], "structure": {"cell": {"a": 5.215, "b": 17.612, "c": 9.772, "beta": 89.98}, "sites": [["K", "4e", 0.2418, 0.1374, 0.0742], ["K", "4e", 0.2484, 0.0733, 0.4564], ["K", "4e", 0.2521, 0.7037, 0.0418], ["Nb", "4e", 0.2315, 0.5897, 0.6861], ["P", "4e", 0.2574, 0.2123, 0.7629], ["P", "4e", 0.2681, 0.5386, 0.3307], ["O", "4e", 0.0049, 0.18, 0.8314], ["O", "4e", 0.0718, 0.0261, 0.8611], ["O", "4e", 0.2198, 0.5804, 0.8641], ["O", "4e", 0.2245, 0.571, 0.1901], ["O", "4e", 0.2525, 0.5969, 0.4472], ["O", "4e", 0.252, 0.2009, 0.6103], ["O", "4e", 0.2917, 0.2069, 0.3096], ["O", "4e", 0.4604, 0.4989, 0.66], ["O", "4e", 0.4766, 0.162, 0.8299]], "relaxed_in": "r²SCAN", "starting_structure": "a calculated one from the Materials Project"}, "values": {"filled_shells": {"K 3p": {"electrons_per_atom": 6.0, "centre_eV": -11.21, "lower_mark_eV": -11.5, "upper_mark_eV": -10.9}, "Nb 4d": {"electrons_per_atom": 2.6, "centre_eV": -3.93, "lower_mark_eV": -7.3, "upper_mark_eV": -1.8}, "P 3p": {"electrons_per_atom": 1.1, "centre_eV": -4.68, "lower_mark_eV": -6.6, "upper_mark_eV": -1.9}, "O 2p": {"electrons_per_atom": 5.0, "centre_eV": -2.46, "lower_mark_eV": -6.0, "upper_mark_eV": -0.3}}, "shares_within_0.3_eV_of_the_valence_band_top_percent": {"O 2p": 97, "the rest": 2}, "shares_within_0.3_eV_of_the_conduction_band_bottom_percent": {"Nb 4d": 74, "O 2p": 17, "P 3p": 3, "the rest": 6}, "shares_of_the_highest_filled_state_percent": {"O 2p": 97, "P 3p": 1, "the rest": 2}, "shares_of_the_lowest_empty_state_percent": {"Nb 4d": 76, "O 2p": 15, "P 3p": 4, "the rest": 6}}, "ground_state": {"method": "r²SCAN", "program": "our DFT code", "energy_above_hull_meV_per_atom": 0, "magnetic_order": "none"}, "notes_on_the_results": {"notes": ["The highest energy at which K 3p holds most of the states is −10.88 eV, and the next band begins 2.50 eV above that."]}, "run_times": {"this_property": ["Our DFT code, r²SCAN single point with density of states (60 atoms, 45 k-points, 264-point k-mesh for the density of states): 6.4 min on 16 vCPUs (AMD EPYC)."]}}